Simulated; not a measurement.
{"formula": "AlI3", "space_group": "P2_1/c", "property": "an error bar on a formation energy", "method": {"name": "BEEF-vdW's ensemble, starting from the crystal as relaxed in r²SCAN+rVV10", "program": "VASP 6.6.1", "settings": {"compare": "elements"}, "run_in": "BEEF-vdW", "as_run": ["Energies in BEEF-vdW, by VASP. Each spread is one standard deviation over its ensemble of functionals, with the structures and densities held.", "The crystal was relaxed again in BEEF-vdW, and its volume grew by 22.0%."], "by_quantity": ["formation energy: BEEF-vdW, with its ensemble's spread"], "in_general": "The crystal, its elements and competing phases are relaxed in BEEF-vdW, which has an ensemble of variants (Wellendorff et al., 2012). All variants are GGAs with the same dispersion, so their spread misses shared errors. Of our 124 nonmagnetic compounds, 65% had a measured enthalpy within one spread. BEEF-vdW's formation enthalpies averaged 0.18 eV per atom too shallow for insulators, 0.12 for carbides, nitrides and borides, and about right for intermetallics. VASP gives the energies, their parts, forces and stresses, and ASE makes the ensemble's members from the parts. Our own scripts step the structures to their minima, take differences between phases, and work out the members' spread and shares."}, "notes": ["Energies in BEEF-vdW, by VASP. Each spread is one standard deviation over its ensemble of functionals, with the structures and densities held.", "It wasn't set against any competing phase."], "structure": {"cell": {"a": 9.568, "b": 6.048, "c": 11.899, "beta": 107.98}, "sites": [["Al", "4e", 0.1952, 0.0017, 0.0484], ["I", "4e", 0.0008, 0.7299, 0.3817], ["I", "4e", 0.3291, 0.2468, 0.4526], ["I", "4e", 0.3314, 0.7479, 0.7108]], "relaxed_in": "r²SCAN+rVV10", "starting_structure": "a measured one from the Crystallography Open Database"}, "values": {"formation_energy_in_BEEF-vdW_in_eV_per_atom": "-0.685 (relaxed again to a b axis 8% longer than its ground state's)", "spread_of_the_formation_energy_over_BEEF-vdW's_ensemble_in_eV_per_atom": "0.09 (relaxed again to a b axis 8% longer than its ground state's)"}, "notes_on_the_results": {"notes": ["The crystal was relaxed again in BEEF-vdW, and its volume grew by 22.0%.", "Formation energy: −0.685 eV per atom, with a spread of 0.090, from fcc Al (space group Fm-3m) and solid I₂ (space group Cmce).", "In BEEF-vdW the crystal relaxed again to a b axis 8% longer than its ground state's. So a difference from a value for the ground state's structure may be partly the structure's."], "on_the_method": {"uncertainty_of_the_calculation": {"formation energy": "0.09 eV per atom"}}}, "run_times": {"this_calculation": ["VASP, BEEF-vdW single point (16 atoms, 12 k-points, light settings): 37 s on 32 vCPUs (Intel Xeon).", "The learned potential PET-OMat, finite-difference Hessian to precondition DFT's relaxation, 3 runs (16 atoms): 11 to 13 s each on 4 vCPUs (AMD EPYC), summing to 36 s.", "VASP, BEEF-vdW relaxation, 3 runs (16 atoms): from 3.7 min (32 k-points, 3 steps) to 6.3 min (12 k-points, 7 steps) on 32 vCPUs (AMD EPYC), summing to 14 min.", "VASP, BEEF-vdW single point with its error ensemble (16 atoms, 32 k-points): 85 s on 32 vCPUs (AMD EPYC).", "VASP, BEEF-vdW single point with its error ensemble, 2 runs: 16 s (1 atom, 19×19×19 k-mesh) and 27 s (4 atoms, 108 k-points) on 16 vCPUs (AMD EPYC).", "Together these used 8.7 vCPU-hours."]}}